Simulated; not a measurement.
{"formula": "BaTa2O6", "space_group": "P-31m", "property": "point defect", "of": {"defect": "La on Ba's site"}, "method": {"name": "HSE06 supercell at one k-point, with the atoms held where r²SCAN left them after a search in PBEsol, and corrected for its size", "program": "VASP 6.6.1, with our DFT code for the band gap and the permittivities, and pydefect 0.10.1 for the correction"}, "notes": ["Charges from +1 to −1 were calculated, in a supercell of 72 atoms whose images lie 10.7 Å apart. There, at one mean-value k-point, away from Γ, VASP relaxed eleven defect structures with PBEsol, and then, with r²SCAN, the best at each charge that the defect held. A relaxation stops, often at its first step in the second functional, once it is predicted to gain under 4 meV more in the first or 8 meV in the second, and that gain is counted. One that runs out of steps may have up to 50 meV left. The size correction (after Kumagai and Oba) uses a static permittivity of 9.5 to 18.3 by axis.", "Where La has a partly filled d or f shell, its levels are less sure, since its structures and spins come from semilocal functionals, and a hybrid too can misplace such a shell.", "This La has its usual valence at a charge of +1, so at −1 the last electrons may be trapped on the host's atoms beside it. Only the nearest neighbours are listed, so longer bonds may be left out.", "In such a compound of Ta, HSE06's gap may be too wide as well as too narrow, and the levels' depths err with it.", "The remaining notes are on the crystal's structure and ground state.", "In a wide-gap oxide of Ti, V, Nb, Ta, Mo or W, the gap in r²SCAN is typically 0 to 15% below the measured edge of absorption, by our tests."], "structure": {"cell": {"a": 5.351, "c": 5.679}, "sites": [["Ba", "1a", 0, 0, 0], ["Ta", "2d", "1/3", "2/3", 0.5], ["O", "6k", 0.3953, 0, 0.303]], "relaxed_in": "r²SCAN", "starting_structure": "a calculated one from the Alexandria database"}, "values": {"host_band_gap_eV": 5.93, "stable_charges": [1, -1], "transition_levels": [{"charges": "+1/-1", "above_valence_band_eV": 4.86, "below_conduction_band_eV": 1.08}]}, "ground_state": {"method": "r²SCAN", "program": "our DFT code", "energy_above_hull_meV_per_atom": 17, "magnetic_order": "none"}, "notes_on_the_results": {"notes": ["VASP then ran HSE06 on four of the defect's structures and on the perfect cell, with the atoms held. Those are the states that were stable in r²SCAN or might become so, with any other spin that lay lowest in PBEsol but that neither of the two could hold, and the hybrid hasn't tested any other charge. The valence-band top is the perfect cell's highest level, moved by r²SCAN's step from its k-point to the true top, and the gap of 5.9 eV is HSE06's by our DFT code. These values leave out spin–orbit coupling, which narrows the ground state's gap by 0.05 eV.", "As the Fermi level rises through the gap, the defect's charge goes from +1 to −1. (+1/−1) lies 4.86 eV above the valence-band top and 1.08 eV below the conduction-band bottom. It takes more than one electron at once (negative U), and there the charge 0 lies 0.16 eV higher.", "Counting from the valence-band top, the study from r²SCAN's energies, in the same gap, has (+1/0) at 4.55 eV; (0/−1) unsettled at 4.99 eV. That study's energy at a charge of 0 isn't plain r²SCAN's, whose self-interaction tends to spread a carrier. The trapped electron's energy is taken from its orbital, as calculated in the same structure without that carrier.", "At a charge of +1, it has 6 O at 2.55 to 2.58 Å, where Ba had 6 O at 2.73 Å. At a charge of −1, it has 7 O at 2.38 to 2.87 Å, where Ba had 6 O at 2.73 Å, and lies 0.5 Å off the site, and one O atom has moved 0.7 Å towards the defect's site.", "With self-interaction taken out, the study in r²SCAN traps an electron 1.38 eV from the conduction-band bottom, at a charge of 0. Methods can differ by half an eV or more on such a carrier, even on one structure.", "The remaining notes are on the crystal's structure and ground state.", "The crystal lies 17 meV per atom above another structure of this formula, one built by analogy with a form of BaNb₂O₆, in space group Pbam."], "on_the_method": {"known_error": "Twenty donors' levels were 0.13 eV from measured ones on average, but the eight deeper than 0.1 eV were 0.3 off and the worst 1.2."}}, "run_times": {"this_property": ["Our DFT code, r²SCAN single point (9 atoms, 81 k-points): 4 s on 4 vCPUs (AMD EPYC 9R45).", "Our DFT code, HSE06 single point with band energies (9 atoms, 4×4×4 k-mesh, bands at 5 k-points): 67 s on 16 vCPUs (Intel Xeon).", "Our DFT code, r²SCAN single point with band energies (9 atoms, 180 k-points, bands at 4 k-points): 8 s on 4 vCPUs (Intel Xeon 6975P-C).", "Our DFT code, r²SCAN DFPT Γ-point phonons, permittivity and Born charges with their ground state (9 atoms, 81 k-points, further k-points of its own for the field's response): 13 s on 16 vCPUs (AMD EPYC).", "pydefect, finite-size charge corrections, 19 runs: 2 to 3 s each on 4 vCPUs (AMD EPYC), summing to 46 s.", "Its runs, timed or not, include those on the perfect crystal, and the semilocal search for the defect's structures."]}}